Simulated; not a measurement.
{"formula": "LiEuGdTe3", "space_group": "C2/m", "property": "relaxed structure and formation energy", "method": {"name": "r²SCAN+rVV10", "program": "dft"}, "notes": ["A learned potential took the relaxation's first steps, and DFT finished it. No distortion of lower symmetry was looked for, except any that an order of spins or orbitals brings, so the crystal may be unstable against one.", "The values with spin–orbit coupling rest on a further run, with no atom moved and the spins started along c. All the others leave it out.", "The hull is built from a list of measured and predicted phases of these elements, in the same method. Most of those were relaxed by a learned potential and then loosely by DFT, which in a few left the potential's cell as it was.", "A label such as Te1 counts that element's sites, in the structure's order.", "Our list of phases has no other structure of this formula, so none was compared.", "r²SCAN can make the volume of a compound of divalent Eu 5% too small."], "caution": "Some of these results are doubtful; see the notes after them.", "structure": {"cell": {"a": 19.074, "b": 4.37, "c": 9.115, "beta": 104.02}, "sites": [["Li", "4i", 0.0116, 0, 0.7024], ["Eu", "4i", 0.3669, 0, 0.9324], ["Gd", "4i", 0.3334, 0, 0.4104], ["Te", "2a", 0, 0, 0], ["Te", "2d", 0, 0.5, 0.5], ["Te", "4i", 0.167, 0, 0.3498], ["Te", "4i", 0.1788, 0, 0.8313]], "relaxed_in": "r²SCAN+rVV10", "before_relaxation": {"source": "a calculated one from the Open Quantum Materials Database", "space_group": "C2/m", "cell": {"a": 19.127, "b": 4.379, "c": 9.121, "beta": 103.98}, "sites": [["Li", "4i", 0.0171, 0, 0.7044], ["Eu", "4i", 0.3688, 0, 0.9335], ["Gd", "4i", 0.3331, 0, 0.4109], ["Te", "2a", 0, 0, 0], ["Te", "2d", 0, 0.5, 0.5], ["Te", "4i", 0.1661, 0, 0.348], ["Te", "4i", 0.1794, 0, 0.833]]}}, "values": {"formation_energy_eV_per_atom": -1.633, "energy_above_hull_meV_per_atom": 26, "cohesive_energy_eV_per_atom": 4.27, "band_gap_eV": 0.0, "states_at_fermi_level_per_eV_per_atom": null, "unenhanced_sommerfeld_coefficient_mJ_per_K2_per_mol_of_atoms": null, "density_g_per_cm3": 6.3, "volume_Å3_per_atom": 30.71, "magnetic_order": "antiferromagnetic", "kind_of_order_is_decided_in_this_method": false, "net_moment_μB_per_formula_unit": 0.0, "formation_energy_with_spin_orbit_eV_per_atom": -1.625, "band_gap_with_spin_orbit_eV": 0.0, "states_at_fermi_level_with_spin_orbit_per_eV_per_atom": null, "dimensions_of_bonding": 3, "is_polar": false, "nearest_neighbours_Å": {"Li–Te": 2.77, "Gd–Te": 3.07, "Eu–Te": 3.29}, "neighbours": {"Li": "5 Te at 2.77 to 3.32 Å", "Eu": "7 Te at 3.29 to 3.48 Å", "Gd": "6 Te (2 at 3.07, 1 at 3.08 and 3 at 3.09 Å) [GdTe₆ octahedron, angles 87 to 95°]", "Te1": "2 Li at 2.77 Å (180° apart) and 4 Eu at 3.29 Å", "Te2": "4 Li at 2.83 Å and 2 Gd at 3.08 Å", "Te3": "3 Gd at 3.09 Å, 2 Eu at 3.32 Å and 1 Li at 3.32 Å", "Te4": "2 Gd at 3.07 Å, 1 Li at 3.12 Å and 3 Eu (2 at 3.33 and 1 at 3.48 Å)"}, "shortest_distances_of_other_pairs_Å": {"Li–Li": 3.61}, "lowest_mixture_of_other_formulas": [{"formula": "LiGdTe2", "space_group": "R-3m", "share_of_atoms": 0.667, "formation_energy_eV_per_atom": -1.502, "structure_is_by_analogy": true}, {"formula": "EuTe", "space_group": "Fm-3m", "share_of_atoms": 0.333, "formation_energy_eV_per_atom": -1.973, "structure_is_from": "the Materials Project"}], "energy_above_that_mixture_meV_per_atom": 26}, "notes_on_the_results": {"notes": ["Through its 5 Te, Li shares edges with 1 Li, 4 Eu and 4 Gd, and corners with 5 Li (Li–Te–Li 101 to 180°), 1 Eu and 1 Gd. Through its 7 Te, Eu shares faces with 2 Eu, edges with 4 Li, 3 Eu and 4 Gd, and corners with 1 Li, 2 Eu and 4 Gd. Through its 6 Te, Gd shares edges with 4 Li, 4 Eu and 4 Gd, and corners with 1 Li, 4 Eu and 1 Gd (Gd–Te–Gd 180°).", "The formation energy is relative to bcc Li, distorted bcc Eu (antiferromagnetic in r²SCAN+rVV10), ferromagnetic hcp Gd and trigonal Te.", "The magnetic order is undecided, since the lowest states are too close to rank with confidence.", "Any gap is under 0.05 eV, as the valence and conduction bands touch or nearly do. r²SCAN puts europium's filled 4f states too high, which often closes a gap. In that functional the crystal's electrons nearly fill whole bands, so the real one may well be a semiconductor.", "With spin–orbit coupling it has no gap, as the valence and conduction bands touch. Without it there is none, as they overlap by at least 0.02 eV.", "r²SCAN+rVV10 can choose the wrong magnetic order in a metal.", "No value is given for the states at the Fermi level or the Sommerfeld coefficient, since the states vary too steeply with energy there for an average to describe them."], "on_the_method": {"known_error": "On compounds with a large volume per atom in our tests, it missed measured formation enthalpies by 0.06 eV per atom and volumes by 1.7% on average. Its competing phases and elements may have used any of our builds. Put on one zero, their energies agreed within 0.13 meV per atom in nine of ten, but about one magnetic run in fifty ended in another state."}}, "run_times": {"relaxation_and_ground_state": ["The learned potential PET-OMat, first guess at the structure, which DFT may not use (12 atoms): 9 s on 4 vCPUs (AMD EPYC).", "r²SCAN+rVV10 single point (12 atoms, 24 k-points, spin-polarised): 15 s on 4 vCPUs (AMD EPYC).", "r²SCAN+rVV10 single point, 34 runs (spin-polarised): from 9 s (12 atoms, 135 k-points, light settings) to 55 s (24 atoms, 144 k-points) on 16 vCPUs (AMD EPYC), summing to 11 min.", "r²SCAN+rVV10 relaxation (12 atoms, 108 k-points, spin-polarised, 6 steps): 23 s on 16 vCPUs (AMD EPYC).", "r²SCAN+rVV10 single point with band energies, 2 runs (24 atoms, 144 k-points, spin-polarised): 89 s (bands at 29 k-points) and 2.6 min (bands at 148 k-points) on 16 vCPUs (AMD EPYC).", "r²SCAN+rVV10 single point with density of states (24 atoms, 36 k-points, 288-point k-mesh for the density of states, spin-polarised): 2.8 min on 16 vCPUs (AMD EPYC).", "r²SCAN+rVV10+SOC single point with density of states (24 atoms, 36 k-points, 288-point k-mesh for the density of states): 4.5 min on 16 vCPUs (AMD EPYC).", "r²SCAN+rVV10+SOC single point with band energies (24 atoms, 36 k-points, bands at 14 k-points): 86 s on 16 vCPUs (AMD EPYC).", "Together these used 6.4 vCPU-hours."]}}